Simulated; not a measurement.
{"material": "amorphous SiO₂/largely crystalline HfO₂ with an oxide layer of 75% Ti and 25% Eu", "family": "dipole layers between amorphous silica and largely crystalline hafnia", "design": {"dopant": "Eu", "codopant": "Ti", "share": 75}, "added_cations_1e14_per_cm2": {"Eu": 1.81, "Ti": 5.44}, "method": "Learned potentials made this structure. NEP89 quenched the two films, and PET-MAD relaxed them, and then, with every mass set to 25 u, melted the middle of the stack at 5000 K, held it at 3200 K for 4.5 ps, cooled it to 1400 K in 9 ps and then to 100 K, and relaxed it. r²SCAN in VASP at 420 eV (PAW, Γ point, dipole correction) then relaxed it for up to 12 steps, towards 0.12 eV/Å. Atoms tagged 0 stayed where the potentials put them, and those tagged 2 moved as one body. A threshold shift is the vacuum step of a blank, which is the same stack with a layer of HfO₂, less this stack's. The learned potential is poor for open 4f shells, so it melted Y in place of Eu, and only the DFT relaxation tells the two apart. There Eu is trivalent, with its 4f electrons held in the core, so their levels are left out of the gap. Our DFT code has no PAW file of Eu, Gd or Yb with 4f in the core, so VASP calculated these cells. The undoped ones are our DFT code's.", "check_against_measurements": "This method missed its check: for six elements, differences between mean shifts were 0.32 V off, where 0.25 was allowed and predicting no change gives 0.44. That supports a large change's direction, and not its size. The other quantities are unchecked. No measured shift was compared for Eu. Measured with Ti alone, in other stacks: about +0.25 V for 1 nm of its oxide (Maeng et al., Applied Physics Letters 96, 082905, 2010).", "limits": "There is no silicon channel, gate metal or fixed charge, and the layer was put at the interface by hand. The potentials have no explicit long-range electrostatics. PET-MAD's energies favour large dipoles more than r²SCAN's do, so it probably exaggerates differences between layers. The slab's free faces can set its gap. The melt's height is fixed by an assumed volume for each oxide, which the added thickness mostly repeats.", "note": "This is one small glass. Its step scatters from glass to glass by 0.6 to 1.2 V, depending on the layer, so only the mean of many is a prediction. A state's shares are of its weight inside VASP's PAW spheres, and another division would give other shares.", "zero_of_the_shifts": "The blank only adds HfO₂ to HfO₂, which should shift nothing, yet its vacuum step lies 0.26 ± 0.05 V from that of the stack with no layer, for an unknown cause. So the zero of these shifts is unsure by about that much, and those from the blank were mostly more negative than the measured ones. This layer's mean shift is negative from the blank and positive from the stack with no layer, so the calculation doesn't show which way it moves a threshold.", "threshold_shift_of_all_cells_V": {"mean": -0.197, "standard_error": 0.057, "cells": 125, "mean_from_the_stack_with_no_layer": 0.061}, "r2SCAN": {"vacuum_step_hafnia_less_silica_eV": 0.711, "slab_gap_eV": 2.39, "highest_filled_state_shares": {"Si": 0.0, "O": 0.91, "Hf": 0.08, "Ti": 0.0, "Eu": 0.0}, "lowest_empty_state_shares": {"Si": 0.0, "O": 0.1, "Hf": 0.04, "Ti": 0.86, "Eu": 0.0}, "threshold_shift_V": -1.107, "largest_force_left_eV_per_angstrom": 0.106, "dopants": {"Eu": {"effective_coordination_number": 6.01, "oxygen_bond_angstrom": 2.357, "share_of_its_oxygens_on_Si": 0.0, "share_of_its_oxygens_on_Hf": 1.0}, "Ti": {"effective_coordination_number": 4.16, "oxygen_bond_angstrom": 1.862, "share_of_its_oxygens_on_Si": 0.4, "share_of_its_oxygens_on_Hf": 0.6}}, "Si_O_Si_bridges": 41, "oxygens_on_one_Si": 14, "O_O_bonds": 0}, "structure_from_the_learned_potentials": {"cell_angstrom": [10.5, 10.5, 30.0], "elements": "Si O O Si Si Si Si O O Si Si O Si O O O O O O Si O O Si O O O O Si O Si O Si O O O O O O Si O O O Si O Si O Si Si O Si O Si Si O O Si O O O O O O O Si O Si O O O O O O O O O O Hf O O O O O O Hf Hf O Hf Hf Hf Hf O Hf O O Hf Hf Hf O O O O O O Hf Hf O O O O O O O Hf O O Hf O O O O O Hf O Hf O O O O O O O Hf O Hf O Hf Hf O O O Hf O Hf Hf O O O O O O O Ti Ti O Ti O Ti Eu Ti Eu O O O O Ti O O", "tags": "11100111110010101000110110011010100010101011100001110010100110110111010111121121121111111211121121112122112111212211122121112212122112112111221111111111111111111111111", "positions_angstrom": [[8.881, 8.504, 13.941], [2.956, 6.664, 11.411], [0.701, 8.08, 10.835], [3.596, 3.694, 6.628], [5.059, 10.08, 8.448], [6.232, 7.156, 13.513], [1.742, 7.564, 11.996], [6.181, 9.208, 11.434], [0.938, 6.688, 13.13], [9.859, 8.981, 10.9], [6.963, 6.134, 8.215], [6.933, 4.547, 8.506], [5.694, 10.46, 12.448], [4.485, 0.013, 5.237], [6.719, 6.752, 11.939], [4.47, 0.942, 7.752], [10.147, 4.701, 14.77], [0.477, 1.61, 7.895], [4.698, 9.013, 7.3], [1.615, 8.083, 7.087], [1.345, 4.778, 11.45], [10.143, 5.64, 9.408], [4.222, 6.594, 6.581], [9.543, 1.226, 12.59], [6.99, 0.891, 12.7], [10.227, 4.294, 7.237], [6.672, 10.283, 8.614], [3.311, 0.523, 10.611], [7.538, 3.905, 10.85], [5.058, 1.201, 6.234], [9.266, 5.41, 12.338], [3.952, 9.093, 5.836], [9.991, 10.343, 9.865], [4.401, 7.62, 5.3], [2.312, 8.982, 5.878], [0.42, 6.954, 7.014], [1.767, 0.273, 10.998], [8.428, 6.353, 7.513], [4.188, 3.175, 9.644], [5.656, 6.439, 7.323], [1.5, 2.368, 12.492], [4.059, 3.789, 8.175], [10.174, 5.838, 13.622], [3.956, 4.307, 10.778], [7.116, 3.242, 9.414], [4.502, 2.638, 5.784], [7.608, 0.792, 7.715], [0.862, 3.185, 7.712], [8.03, 2.126, 8.587], [6.974, 7.931, 10.783], [7.266, 8.375, 13.864], [0.386, 4.409, 10.222], [9.959, 5.845, 7.753], [2.048, 3.235, 6.612], [8.507, 8.266, 10.406], [10.395, 0.1, 8.149], [6.564, 7.132, 9.452], [1.39, 3.783, 9.139], [3.802, 5.15, 5.979], [4.058, 9.866, 9.698], [3.193, 1.945, 9.858], [8.996, 0.065, 7.286], [7.679, 2.701, 17.643], [2.928, 5.069, 11.782], [0.916, 9.347, 7.888], [8.207, 1.683, 13.404], [5.697, 2.562, 9.751], [5.076, 10.13, 13.902], [6.688, 1.162, 6.399], [10.074, 3.045, 10.618], [2.917, 7.122, 7.496], [6.127, 7.248, 16.673], [3.95, 10.359, 20.778], [1.458, 3.683, 20.091], [2.033, 8.658, 19.19], [6.891, 0.337, 24.763], [6.251, 5.245, 16.176], [9.762, 7.564, 17.629], [8.821, 6.114, 23.122], [2.234, 4.169, 16.085], [7.838, 3.281, 13.428], [10.085, 4.073, 22.381], [5.243, 3.523, 16.034], [1.846, 4.29, 18.091], [2.676, 6.871, 19.929], [5.996, 4.874, 18.182], [3.505, 9.087, 14.333], [5.825, 6.126, 19.949], [0.317, 2.479, 21.278], [5.419, 5.914, 23.632], [6.63, 3.987, 20.368], [5.796, 2.35, 21.708], [4.731, 7.551, 13.788], [3.732, 9.505, 23.59], [5.671, 10.046, 19.794], [0.024, 6.033, 21.772], [7.758, 7.692, 22.416], [4.191, 2.572, 20.503], [4.262, 5.833, 15.873], [9.76, 1.41, 17.326], [6.804, 4.915, 24.606], [1.852, 0.091, 14.642], [0.524, 7.615, 22.886], [5.651, 9.956, 23.572], [1.338, 8.055, 17.411], [6.794, 8.303, 20.501], [7.565, 2.78, 22.673], [9.344, 7.739, 21.003], [0.937, 6.683, 15.94], [6.368, 6.19, 21.879], [2.143, 2.577, 22.507], [3.789, 7.634, 21.377], [2.896, 0.649, 22.335], [6.217, 7.984, 23.742], [6.64, 5.654, 14.062], [8.485, 8.238, 19.188], [2.87, 2.58, 18.071], [6.537, 0.369, 21.955], [4.777, 4.201, 22.609], [9.491, 10.007, 19.869], [3.665, 6.645, 24.134], [3.112, 4.019, 21.517], [3.905, 5.211, 19.972], [8.454, 1.014, 18.845], [8.7, 9.371, 23.034], [10.044, 0.905, 22.478], [8.541, 1.49, 14.987], [9.056, 2.501, 24.712], [6.565, 1.402, 19.729], [1.992, 5.74, 22.1], [4.612, 1.391, 23.159], [9.253, 3.099, 16.113], [1.111, 10.018, 17.206], [8.333, 1.03, 23.593], [10.363, 4.428, 17.512], [10.338, 9.519, 21.786], [8.458, 4.156, 23.807], [9.2, 2.669, 19.909], [1.366, 0.825, 20.653], [8.228, 4.923, 16.452], [2.615, 7.772, 22.89], [1.61, 9.704, 22.638], [7.985, 4.19, 19.01], [0.045, 0.333, 15.771], [0.511, 2.264, 15.274], [4.648, 0.326, 18.257], [3.198, 8.483, 16.29], [7.409, 9.771, 18.396], [4.43, 0.721, 11.776], [9.404, 9.39, 15.142], [9.541, 9.034, 12.538], [3.652, 4.176, 15.079], [7.595, 4.751, 12.415], [2.408, 8.786, 12.773], [1.972, 1.88, 14.17], [7.891, 6.212, 19.282], [4.378, 7.244, 17.073], [2.537, 0.417, 18.888], [0.372, 1.568, 11.388], [5.087, 2.591, 18.236], [3.297, 4.776, 13.317], [2.599, 6.304, 17.902], [4.692, 7.545, 18.915], [0.743, 6.273, 19.863], [9.891, 6.063, 16.404], [3.584, 2.348, 14.497], [9.269, 6.972, 14.444]]}, "structure_after_r2SCAN": {"cell_angstrom": [10.5, 10.5, 30.0], "elements": "Si O O Si Si Si Si O O Si Si O Si O O O O O O Si O O Si O O O O Si O Si O Si O O O O O O Si O O O Si O Si O Si Si O Si O Si Si O O Si O O O O O O O Si O Si O O O O O O O O O O Hf O O O O O O Hf Hf O Hf Hf Hf Hf O Hf O O Hf Hf Hf O O O O O O Hf Hf O O O O O O O Hf O O Hf O O O O O Hf O Hf O O O O O O O Hf O Hf O Hf Hf O O O Hf O Hf Hf O O O O O O O Ti Ti O Ti O Ti Eu Ti Eu O O O O Ti O O", "tags": "11100111110010101000110110011010100010101011100001110010100110110111010111121121121111111211121121112122112111212211122121112212122112112111221111111111111111111111111", "positions_angstrom": [[9.326, 8.586, 13.938], [3.276, 6.716, 11.283], [1.032, 8.16, 10.738], [3.596, 3.694, 6.628], [5.059, 10.08, 8.448], [6.672, 7.21, 13.489], [2.118, 7.681, 11.88], [6.522, 9.303, 11.408], [1.342, 6.842, 13.056], [10.143, 9.001, 10.848], [6.963, 6.134, 8.215], [6.933, 4.547, 8.506], [6.035, 10.533, 12.444], [4.485, 0.013, 5.237], [7.064, 6.828, 11.894], [4.47, 0.942, 7.752], [10.766, 4.782, 14.689], [0.477, 1.61, 7.895], [4.698, 9.013, 7.3], [1.615, 8.083, 7.087], [1.58, 4.904, 11.4], [10.207, 5.667, 9.41], [4.222, 6.594, 6.581], [9.891, 1.252, 12.69], [7.323, 0.971, 12.772], [10.227, 4.294, 7.237], [6.672, 10.283, 8.614], [3.496, 0.525, 10.713], [7.697, 3.955, 10.796], [5.058, 1.201, 6.234], [9.632, 5.549, 12.335], [3.952, 9.093, 5.836], [10.154, 10.378, 9.85], [4.401, 7.62, 5.3], [2.312, 8.982, 5.878], [0.42, 6.954, 7.014], [1.96, 0.288, 11.166], [8.428, 6.353, 7.513], [4.268, 3.169, 9.639], [5.656, 6.439, 7.323], [1.892, 2.507, 12.493], [4.059, 3.789, 8.175], [10.629, 5.931, 13.578], [4.126, 4.31, 10.759], [7.173, 3.261, 9.425], [4.502, 2.638, 5.784], [7.608, 0.792, 7.715], [0.862, 3.185, 7.712], [8.03, 2.126, 8.587], [7.248, 7.994, 10.725], [7.718, 8.411, 13.838], [0.509, 4.497, 10.272], [9.959, 5.845, 7.753], [2.048, 3.235, 6.612], [8.795, 8.259, 10.339], [10.395, 0.1, 8.149], [6.704, 7.206, 9.427], [1.39, 3.783, 9.139], [3.802, 5.15, 5.979], [4.135, 9.856, 9.746], [3.291, 1.932, 9.93], [8.996, 0.065, 7.286], [8.518, 2.904, 17.688], [3.176, 5.152, 11.759], [0.916, 9.347, 7.888], [8.554, 1.774, 13.472], [5.769, 2.552, 9.741], [5.44, 10.149, 13.894], [6.688, 1.162, 6.399], [10.245, 3.16, 10.817], [2.917, 7.122, 7.496], [6.815, 7.358, 16.448], [4.851, 10.613, 20.781], [2.327, 4.017, 20.119], [2.994, 8.793, 19.102], [7.795, 0.605, 24.751], [6.925, 5.315, 16.139], [10.472, 7.705, 17.618], [9.725, 6.381, 23.11], [2.826, 4.251, 16.068], [8.213, 3.367, 13.336], [10.989, 4.341, 22.369], [5.878, 3.635, 15.998], [2.53, 4.431, 18.081], [3.584, 7.036, 19.94], [6.861, 5.071, 18.142], [3.921, 9.054, 14.289], [6.732, 6.318, 19.948], [1.221, 2.743, 21.297], [6.323, 6.181, 23.62], [7.552, 4.258, 20.365], [6.702, 2.624, 21.714], [5.158, 7.561, 13.748], [4.635, 9.773, 23.578], [6.558, 10.297, 19.815], [0.918, 6.306, 21.784], [8.662, 7.959, 22.404], [5.077, 2.83, 20.536], [4.915, 5.894, 15.892], [10.493, 1.515, 17.281], [7.707, 5.183, 24.594], [2.406, 0.115, 14.6], [1.427, 7.882, 22.874], [6.555, 10.224, 23.56], [2.058, 8.076, 17.492], [7.665, 8.548, 20.482], [8.469, 3.048, 22.661], [10.214, 7.995, 21.018], [1.607, 6.781, 15.943], [7.275, 6.462, 21.869], [3.047, 2.844, 22.495], [4.654, 7.919, 21.338], [3.799, 0.916, 22.323], [7.121, 8.252, 23.73], [7.116, 5.707, 13.998], [9.341, 8.478, 19.228], [3.606, 2.774, 18.097], [7.44, 0.637, 21.943], [5.681, 4.468, 22.597], [10.38, 10.246, 19.888], [4.568, 6.913, 24.122], [4.021, 4.276, 21.541], [4.862, 5.446, 20.041], [9.31, 1.247, 18.899], [9.604, 9.639, 23.022], [10.948, 1.173, 22.466], [8.966, 1.745, 15.044], [9.96, 2.768, 24.7], [7.432, 1.649, 19.751], [2.896, 6.007, 22.088], [5.515, 1.659, 23.147], [9.942, 3.208, 16.081], [1.719, 9.996, 17.161], [9.237, 1.297, 23.581], [10.998, 4.603, 17.561], [11.234, 9.777, 21.808], [9.361, 4.424, 23.795], [10.116, 2.896, 19.901], [2.273, 1.11, 20.646], [8.913, 5.038, 16.322], [3.518, 8.04, 22.878], [2.514, 9.971, 22.626], [8.889, 4.418, 18.979], [0.663, 0.352, 15.771], [1.113, 2.273, 15.209], [5.531, 0.51, 18.267], [3.817, 8.533, 16.271], [8.298, 10.013, 18.426], [4.722, 0.752, 11.776], [9.874, 9.576, 15.048], [9.895, 9.052, 12.478], [4.224, 4.312, 15.032], [7.964, 4.829, 12.356], [2.882, 8.851, 12.653], [2.556, 1.916, 14.091], [8.75, 6.442, 19.25], [5.115, 7.368, 17.028], [3.363, 0.538, 18.835], [0.671, 1.685, 11.481], [5.891, 2.81, 18.259], [3.622, 4.911, 13.288], [3.367, 6.343, 17.936], [5.544, 7.649, 18.839], [1.584, 6.641, 19.859], [10.507, 6.223, 16.396], [4.157, 2.487, 14.42], [9.796, 7.081, 14.483]]}, "run_times": ["melt and quench of 2 cells with the learned potential PET-MAD, 64 runs (167 atoms): 2,162 to 5,588 s each on 4 vCPUs (AMD EPYC, Intel Xeon).", "r²SCAN relaxation in VASP, 128 runs (167 atoms): 905 to 18,581 s each on 16 vCPUs (AMD EPYC, Intel Xeon).", "HSE06 single point in VASP, 4 runs (167 atoms): 1,545 to 2,309 s each on 16 vCPUs (AMD EPYC)."]}